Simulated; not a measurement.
{"material": "amorphous Zr₇₇Ni₉P₈Ta₆", "family": "amorphous metals", "design": {"base": "Zr", "second": "Ni", "second_percent": 9, "third": "P", "third_percent": 8, "fourth": "Ta", "fourth_percent": 6}, "nominal_atomic_percent": {"Ni": 9.0, "P": 8.0, "Ta": 6.0, "Zr": 77.0}, "method": "The learned potential PET-MAD-S 1.6 cooled 6 melts of about 100 atoms (starting temperature 2300 to 2500 K) at 25 to 28 K/ps, with its pressure corrected to DFT's, to 45% of their starting temperature, and then to 300 K in a few ps. r²SCAN then relaxed each glass's atoms and volume at 0 K. So fast a quench leaves more disorder than a real glass has, and the composition may really crystallise or unmix. VASP then calculated the cells in r²SCAN at one k-point, without spin. A cell counts as relaxed if no force is over 0.15 eV/Å. For the moduli, our DFT code relaxed the atoms of each cell further, to a tolerance of 0.01 eV/Å, in r²SCAN at one k-point, at VASP's volume and with spin treated as in VASP. In the cells that gave moduli, atoms moved by up to 0.89 Å, so some of the moduli are of a slightly different structure from the other values'. Our DFT code then relaxed the atoms again under each of six strains, at ±1%. A cell gives no moduli if an atom then moves by over 0.15 Å. The cells that stay elastic may be stiffer than the others. A standard error from two or three cells can be far too small. One k-point is coarse for a metal, so a finer mesh could move the moduli either way. The moduli are Voigt's averages, an upper bound. Neighbours are counted within the mean of their solid-angle shells (but within 0.4 Å of the sum of their covalent radii for a pair of B or P with B, Si, P or Ge), and their means are over the atoms. The mean bond length averages each kind of bond's median. The formation energy is from the elements' crystals and molecules, whose runs had their own cutoff and k-meshes, with no correction.", "check_against_measurements": {"summary": "Against measurements on amorphous metals, this method's mean error, and its root-mean-square error in a change, were: density 3% high and 9% (31 cases); Young's modulus 9% low and 17% (58 cases, and 2 with no value). Over amorphous materials of all sorts, they were 1% high and 2% for 50 bond lengths, and 1% high and 13% for 53 coordination numbers. No formation energy or thermal conductivity was compared. Magnetisations were compared almost only for alloys rich in Fe, Co and Ni. The spins start parallel, so a dilute alloy can keep a moment here and really be no ferromagnet, as Co₄₅Y₅₅ did, with 0.12 T. Moduli for which DFT relaxed the atoms under strain, as here, weren't compared with measurements. In those that were, a learned potential proposed how the atoms shift, which relaxes them less fully, and so gives stiffer values. So this record's method is probably further below measured moduli, on average, than that comparison shows.", "properties": {"density": {"bar": "missed, with an error in a change of 9%, against a bar of 5.5% and 80% for predicting no change", "least_change_taken_as_resolved": "10%"}, "Young's modulus": {"bar": "unchecked", "least_change_taken_as_resolved": "22%"}}}, "caution": "Some of these results are doubtful; see the notes after them.", "density_g_per_cm3": {"mean": 7.071, "standard_error": 0.009, "cells": 6}, "youngs_modulus_gpa": {"mean": 73.533, "standard_error": 3.11, "cells": 3}, "mean_coordination": {"mean": 12.25, "standard_error": 0.045, "cells": 6}, "mean_bond_length_angstrom": {"mean": 3.101, "standard_error": 0.005, "cells": 6}, "formation_energy_ev_per_atom": {"mean": -0.209, "standard_error": 0.002, "cells": 6}, "reuss_lower_bound_on_youngs_modulus_gpa": 68.126, "neighbours": {"Ni": {"Ni": {"number": 0.593, "median_distance_angstrom": 2.795}, "P": {"number": 0.259, "median_distance_angstrom": 3.162}, "Ta": {"number": 0.426, "median_distance_angstrom": 2.591}, "Zr": {"number": 8.852, "median_distance_angstrom": 2.798}}, "P": {"Ni": {"number": 0.292, "median_distance_angstrom": 3.162}, "Ta": {"number": 0.188, "median_distance_angstrom": 2.614}, "Zr": {"number": 8.354, "median_distance_angstrom": 2.74}}, "Ta": {"Ni": {"number": 0.639, "median_distance_angstrom": 2.591}, "P": {"number": 0.25, "median_distance_angstrom": 2.614}, "Ta": {"number": 0.722, "median_distance_angstrom": 2.8}, "Zr": {"number": 10.056, "median_distance_angstrom": 3.054}}, "Zr": {"Ni": {"number": 1.035, "median_distance_angstrom": 2.798}, "P": {"number": 0.868, "median_distance_angstrom": 2.74}, "Ta": {"number": 0.784, "median_distance_angstrom": 3.054}, "Zr": {"number": 10.212, "median_distance_angstrom": 3.241}}}, "notes_on_the_results": {"remarks": ["Cell 2 gave no elastic constants. An atom moved by over 0.15 Å under a strain of 1%, which doesn't count as elastic.", "Cell 3 gave no elastic constants. An atom moved by over 0.15 Å under a strain of 1%, which doesn't count as elastic.", "Cell 5 gave no elastic constants. An atom moved by over 0.15 Å under a strain of 1%, which doesn't count as elastic.", "For Ni–P, over half of the pairs counted lie more than 0.4 Å beyond the sum of their covalent radii, so the figures may take in near contacts as well as bonds."]}, "run_times": ["tight r²SCAN relaxation in our DFT code, 6 runs (100 atoms): 46 to 366 s each on 16 vCPUs (AMD EPYC, Intel Xeon).", "r²SCAN relaxations in our DFT code at a strain of each sign, 22 runs (100 atoms): 102 to 397 s each on 16 vCPUs (AMD EPYC, Intel Xeon)."]}